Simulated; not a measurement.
{"formula": "La8Cu3O16", "space_group": "P-1", "property": "relaxed structure and formation energy", "method": {"name": "r²SCAN", "program": "dft", "known_error": "On oxides and halides in our tests, it missed measured formation enthalpies by 0.07 eV per atom and volumes by 1% on average. Its competing phases and elements may have used any of our builds. Put on one zero, their energies agreed within 0.13 meV per atom in nine of ten, but about one magnetic run in fifty ended in another state."}, "notes": ["The hull is built from a list of measured and predicted phases of these elements, in the same method. Most of those were relaxed by a learned potential and then loosely by DFT, which in a few left the potential's cell as it was.", "In our tests the cohesive energies of 22 transition metals missed by 0.4 eV per atom on average, and a compound carries its elements' errors in proportion.", "A label such as La1 counts that element's sites, in the structure's order.", "The formation energy is relative to double hcp La, fcc Cu and O₂ molecules.", "r²SCAN can choose the wrong magnetic order, or give one to a crystal that really has none."], "caution": "Some of these results are doubtful; see the notes after them.", "values": {"formation_energy_eV_per_atom": -2.906, "energy_above_hull_meV_per_atom": 45, "cohesive_energy_eV_per_atom": 6.19, "band_gap_eV": 0.18, "density_g_per_cm3": 7.02, "volume_Å3_per_atom": 13.66, "magnetic_order": "antiferromagnetic", "kind_of_order_is_decided_in_this_method": true, "net_moment_μB_per_formula_unit": 0.0, "dimensions_of_bonding": 3, "is_polar": false, "nearest_neighbours_Å": {"Cu–O": 1.8, "La–O": 2.35}, "neighbours": {"La1, La2, La3, La4, La5, La6, La7 and La8": "9 O at 2.35 to 3.00 Å", "Cu1, Cu2, Cu3 and Cu4": "6 O (4 at 1.80 to 1.90 and 2 at 2.35 to 2.43 Å)", "O1, O7, O10 and O15": "1 Cu at 1.80 to 1.83 Å and 4 La at 2.54 to 2.61 Å", "O2, O8, O9 and O16": "2 Cu at 1.85 to 1.90 Å (174 to 177° apart) and 4 La at 2.60 to 2.72 Å", "O3, O5, O12 and O13": "5 La at 2.35 to 3.00 Å and 1 Cu at 2.38 to 2.43 Å", "O4 and O11": "5 La at 2.35 to 2.74 Å", "O6 and O14": "5 La (1 at 2.35 to 2.38 and 4 at 2.64 to 2.85 Å) and 1 Cu at 2.35 to 2.41 Å"}, "shortest_distances_of_other_pairs_Å": {"La–Cu": 3.18, "La–La": 3.58, "Cu–Cu": 3.73}, "lowest_mixture_of_other_formulas": [{"formula": "La4CuO7", "space_group": "C2/m", "share_of_atoms": 0.444, "formation_energy_eV_per_atom": -3.217, "structure_is_from": "Alexandria"}, {"formula": "LaCuO3", "space_group": "R-3c", "share_of_atoms": 0.37, "formation_energy_eV_per_atom": -2.266, "structure_is_from": "the Materials Project"}, {"formula": "La2O3", "space_group": "P-3m1", "share_of_atoms": 0.185, "formation_energy_eV_per_atom": -3.683, "structure_is_from": "the Materials Project"}], "energy_above_that_mixture_meV_per_atom": 45}, "structure": {"cell": {"a": 7.49, "b": 8.852, "c": 11.578, "alpha": 93.1, "beta": 99.09, "gamma": 102.33}, "sites": [["La", "2i", 0.1697, 0.2055, 0.5161], ["La", "2i", 0.1734, 0.4477, 0.2768], ["La", "2i", 0.1883, 0.7051, 0.0169], ["La", "2i", 0.1959, 0.9517, 0.7795], ["La", "2i", 0.3098, 0.7969, 0.4821], ["La", "2i", 0.3132, 0.5472, 0.7248], ["La", "2i", 0.3248, 0.2984, 0.9825], ["La", "2i", 0.3277, 0.0496, 0.2255], ["Cu", "1a", 0, 0, 0], ["Cu", "1h", 0.5, 0.5, 0.5], ["Cu", "2i", 0.0001, 0.2496, 0.7508], ["Cu", "2i", 0.4993, 0.7484, 0.2502], ["O", "2i", 0.0002, 0.3725, 0.6303], ["O", "2i", 0.0018, 0.8802, 0.1273], ["O", "2i", 0.0801, 0.2342, 0.1314], ["O", "2i", 0.0883, 0.7364, 0.6373], ["O", "2i", 0.104, 0.9715, 0.3954], ["O", "2i", 0.1071, 0.475, 0.8909], ["O", "2i", 0.2414, 0.0048, 0.0026], ["O", "2i", 0.2439, 0.7429, 0.2466], ["O", "2i", 0.2449, 0.2451, 0.7465], ["O", "2i", 0.2603, 0.5025, 0.5012], ["O", "2i", 0.4003, 0.7712, 0.857], ["O", "2i", 0.3976, 0.2769, 0.3546], ["O", "2i", 0.4213, 0.0177, 0.6228], ["O", "2i", 0.4216, 0.5224, 0.1191], ["O", "2i", 0.4978, 0.8658, 0.125], ["O", "2i", 0.4968, 0.3671, 0.6181]], "relaxed_in": "r²SCAN", "before_relaxation": {"source": "a calculated one from the Materials Project", "space_group": "P-1", "cell": {"a": 7.536, "b": 8.86, "c": 11.616, "alpha": 93.66, "beta": 99.17, "gamma": 102.41}, "sites": [["La", "2i", 0.17, 0.2064, 0.5159], ["La", "2i", 0.1749, 0.4484, 0.2766], ["La", "2i", 0.1866, 0.7056, 0.0167], ["La", "2i", 0.1922, 0.9506, 0.7776], ["La", "2i", 0.3095, 0.7965, 0.4813], ["La", "2i", 0.313, 0.5474, 0.7251], ["La", "2i", 0.3246, 0.2966, 0.9819], ["La", "2i", 0.3288, 0.0494, 0.2257], ["Cu", "1a", 0, 0, 0], ["Cu", "1h", 0.5, 0.5, 0.5], ["Cu", "2i", 0.0001, 0.2501, 0.7504], ["Cu", "2i", 0.4998, 0.7494, 0.25], ["O", "2i", 0.0007, 0.375, 0.6295], ["O", "2i", 0.002, 0.8785, 0.127], ["O", "2i", 0.0822, 0.2342, 0.1336], ["O", "2i", 0.085, 0.7374, 0.6358], ["O", "2i", 0.0999, 0.9727, 0.3923], ["O", "2i", 0.1011, 0.4745, 0.8905], ["O", "2i", 0.244, 0.0039, 0.0024], ["O", "2i", 0.2484, 0.7459, 0.2475], ["O", "2i", 0.2486, 0.2464, 0.7478], ["O", "2i", 0.2588, 0.503, 0.5016], ["O", "2i", 0.3978, 0.7711, 0.8557], ["O", "2i", 0.3993, 0.275, 0.3574], ["O", "2i", 0.4176, 0.016, 0.619], ["O", "2i", 0.4183, 0.518, 0.117], ["O", "2i", 0.498, 0.8679, 0.1253], ["O", "2i", 0.4986, 0.3702, 0.6221]]}}, "notes_on_the_results": {"notes": ["DFT reaches this structure both by itself and after a learned potential has taken the relaxation's first steps. No distortion of lower symmetry was looked for, except any that an order of spins or orbitals brings, so the crystal may be unstable against one.", "Through its 9 O, each La shares faces with 5 La and 3 Cu, edges with 4 La, and corners with 8 La and 0 to 1 Cu. Through their 6 O, Cu1 and Cu2 each share faces with 8 La, and corners with 2 La and 2 Cu (Cu–O–Cu 174 to 177°). Through their 6 O, Cu3 and Cu4 each share faces with 8 La, and corners with 2 La and 3 Cu (Cu–O–Cu 174 to 177°).", "Another structure of this formula, one from the Materials Project in space group P1, is level with the crystal, and has nearly the same volume.", "Whether the band gap is direct is left open, since the calculated cell, of 108 atoms, is nearly 16 copies of a smaller one, whose bands it folds together.", "Without a U, the gap in r²SCAN of a compound with moments on an open d shell can be several times too narrow."]}, "run_times": {"relaxation_and_ground_state": ["The learned potential PET-MAD, first guess at the structure, which DFT may not use (54 atoms): 17 s on 4 vCPUs (Intel Xeon).", "r²SCAN single point, 19 runs: from 20 s (54 atoms, 30 k-points, light settings) to 5.5 min (108 atoms, 72 k-points, spin-polarised) on 16 vCPUs, summing to 24 min.", "r²SCAN relaxation, 8 runs (spin-polarised): from 51 s (54 atoms, 24 k-points, 5 steps) to 11 min (108 atoms, 36 k-points, 11 steps) on 16 vCPUs (AMD EPYC), summing to 40 min.", "r²SCAN single point with band energies, 3 runs (108 atoms, 72 k-points, spin-polarised): from 6.4 min (bands at 15 k-points) to 12 min (bands at 77 k-points) on 16 vCPUs (AMD EPYC), summing to 25 min.", "Together these used 24 vCPU-hours."]}}